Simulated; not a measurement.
{"formula": "ScGaO3", "space_group": "P6_3/mmc", "property": "large polarons", "method": {"name": "r²SCAN, by Fröhlich's model and Feynman's solution of it, from the band masses, the Born charges and the vibrations at Γ", "program": "dft", "known_error": "In our tests on six simple semiconductors and halides, the electrons' coupling lay within 20% of the value that follows from measurements in five (listed by Devreese, arXiv:cond-mat/0004497) and was half of it in CuCl (whose measured phonon we took from memory), and holes, edges of d or f bands and compounds of Pb, Bi or Po weren't tested."}, "notes": ["Masses are in electron masses, at the polar phonons' energy from each band edge, and α is the Fröhlich coupling. The model leaves out short-range forces, which can trap a carrier whatever its α.", "The remaining notes are on the crystal's structure and ground state.", "The gap in r²SCAN is typically 20 to 30% too narrow, by our tests."], "caution": "The crystal's structure or ground state is in some doubt; see the notes after the results.", "structure": {"cell": {"a": 3.286, "c": 11.755}, "sites": [["Sc", "2a", 0, 0, 0], ["Ga", "2c", "1/3", "2/3", 0.25], ["O", "2b", 0, 0, 0.25], ["O", "4f", "1/3", "2/3", 0.0841]], "relaxed_in": "r²SCAN", "starting_structure": "a calculated one from the Alexandria database"}, "values": {"electron_frohlich_coupling": 1.72, "electron_polaron_binding_meV": 127, "electron_polaron_mass_m_e": 0.55, "hole_frohlich_coupling": 2.97, "hole_polaron_binding_meV": 223, "hole_polaron_mass_m_e": 2.2, "mean_longitudinal_polar_phonon_meV": 72}, "ground_state": {"method": "r²SCAN", "program": "dft", "energy_above_hull_meV_per_atom": 14, "magnetic_order": "none"}, "notes_on_the_results": {"notes": ["ε∞ is 4.12 and ε₀ is 23.0, and 1/ε∞ − 1/ε₀, as a mean over directions, is 0.195. The longitudinal polar modes that screen most lie between 36 and 89 meV.", "Electrons, at Γ: the conductivity mass is 0.40, and α uses ⟨√m⟩² = 0.40. Summed over the polar modes, α is 1.72, and with a mean phonon of 72 meV the length √(ħ/2mω) is 11.5 Å. The polaron is bound by 127 meV, and its mass is 0.55.", "Holes, at K: the conductivity mass is 1.2, and α uses ⟨√m⟩² = 1.2. Summed over the polar modes, α is 2.97, and with a mean phonon of 72 meV the length √(ħ/2mω) is 6.6 Å. The polaron is bound by 223 meV, and its mass is 2.2. Another valley at Γ, 0.15 eV further from the gap, is left out.", "The remaining notes are on the crystal's structure and ground state.", "The crystal lies 14 meV per atom above another structure of this formula, one from the Materials Project in space group P6_3cm."]}, "run_times": {"this_property": ["r²SCAN DFPT Γ-point phonons, permittivity and Born charges with their ground state (10 atoms, 98 k-points, further k-points of its own for the field's response): 50 s on 4 vCPUs (AMD EPYC).", "r²SCAN single point with band energies, 5 runs (10 atoms, 98 k-points): from 7 s (bands at 1 k-point) to 15 s (bands at 57 k-points) on 4 vCPUs (AMD EPYC), summing to 49 s.", "Together these used 6.6 vCPU-minutes."]}}